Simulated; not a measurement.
{"material": "Pnma Co₂Si(001) on Fm-3m Ir(111)", "family": "joints between two conductors", "design": {"substrate": "Ir", "film": "Co2Si", "fit": 1}, "method": "One abrupt interface between two stoichiometric slabs in vacuum, at 0 K, with the film strained to the substrate. Indices are on the axes of each space group's standard setting. Each crystal was relaxed beforehand in r²SCAN+rVV10 in VASP. The learned potential PET-MAD ranked its faces and endings, and with D3 chose the arrangement, and but for magnetic metals and some other magnets set the film's thinning and inner displacements and each slab's far face, which DFT holds as they are. r²SCAN+rVV10 in our DFT code (PAW, 480 eV, dipole correction) relaxed up to 6 Å on each side of the interface, and the same atoms of each slab alone, for up to three pairs of endings. The values are those of the pair with the highest work of separation less the cost of its two cuts, which is the potential's less what the bare slabs gain in DFT.", "check_against_measurements": {"summary": "The works were compared with published values for 30 pairs. The 6 pairs of solid elements, whose values rest on estimated surface energies, were 0.27 J/m² off (root mean square), but the 24 of a metal on a carbide, nitride or boride, mostly measured as liquid drops and then raised by 28% (the median by which the solid metals' calculated surface energies exceed their liquids' measured surface tensions), were 1.3 J/m² too high on average, and their differences hardly beat predicting none (1.15 against 1.26 J/m²). The work functions of 41 faces, nearly all of elements, were 0.31 eV off, and 0.11 eV too low on average. Works between other compounds, and the distance, are unchecked. About a fifth of the library was added after this comparison: most of its magnets, ordered alloys and semimetals, every crystal of over 24 atoms, and those with Pr, Nd or a noble gas.", "properties": {"work of separation": {"bar": "missed, with an error in a change of 1.18 J/m², against a bar of 0.45 and 1.44 for predicting no change", "least_change_taken_as_resolved": "1.45 J/m²"}, "contact potential": {"bar": "missed, with an error in a change of 0.41 eV, against a bar of 0.30 and 0.82 for predicting no change", "least_change_taken_as_resolved": "0.45 eV"}}}, "warnings": ["Co₂Si is taken to have no magnetic order, and so has no spin here, whether or not r²SCAN would give it a moment.", "Nothing tests how far the two crystals would react in time, or whether this interface could be grown. Other faces, endings or oxygen contents can give very different values."], "substrate": {"formula": "Ir", "space_group": "Fm-3m", "lattice_lengths_A": [3.833, 3.833, 3.833], "face": "(111)", "cells_in_the_ending": 1, "outer_planes_before_relaxing": "Ir, Ir at 2.2 Å", "bare_work_function_eV": 5.64}, "film": {"formula": "Co2Si", "space_group": "Pnma", "lattice_lengths_A": [4.798, 3.659, 6.982], "face": "(001)", "cells_in_the_ending": 1, "outer_planes_before_relaxing": "CoSi, Co at 1.1 Å, Co at 1.5 Å, CoSi at 2.4 Å", "on_the_relaxed_bare_face": "each element's outermost atom lies at a depth of 0.0 Å for Co and 0.2 Å for Si", "note": "The lattice lengths are the unstrained crystal's, and the bare levels the strained film's.", "bare_work_function_eV": 4.75}, "fit": "3 cells of Co₂Si(001) on 8 of Ir(111), with [100] along [1-21], in 50.9 Å² and 120 atoms; the film is strained by −1.2% and −2.2% in the plane and +1.5% along its normal", "values": {"work_of_separation_J_per_m2": 4.72, "shortest_distance_across_A": 2.37, "contact_potential_eV": -0.89}, "standard_errors": {}, "definitions": {"work_of_separation_J_per_m2": "The energy to part the interface into two relaxed slabs, with the film still strained.", "shortest_distance_across_A": "The shortest distance between an atom of the substrate and one of the film.", "contact_potential_eV": "The film's work function less the substrate's, on the bare faces that join."}, "search": ["the learned potential PET-MAD, with D3's dispersion, relaxed 32 placings, and has a work of separation of 4.90 J/m² for this one", "Co₂Si ends, before relaxing and in one cell of its face, in CoSi, Co at 1.1 Å, Co at 1.5 Å, CoSi at 2.4 Å"], "other_endings": [], "bonding": "shortest distance across 2.37 Å (Co–Ir, the film's atom first); contacts within 1.17 times their covalent radii and 0.7 Å of both atoms' shortest: Co–Ir 25.5 per nm² at 2.37–3.09 Å, Si–Ir 17.7 per nm² at 2.41–2.84 Å", "structure": {"cell_A": [[0.0, 4.694, 0.0], [-10.84, 0.0, 0.0], [0.0, 0.0, 40.32]], "symbols": "Ir Ir Ir Ir Ir Ir Ir Ir Ir Ir Ir Ir Ir Ir Ir Ir Ir Ir Ir Ir Ir Ir Ir Ir Ir Ir Ir Ir Ir Ir Ir Ir Ir Ir Ir Ir Ir Ir Ir Ir Ir Ir Ir Ir Ir Ir Ir Ir Co Si Co Co Si Co Co Si Co Co Si Co Co Si Co Co Si Co Co Si Co Co Si Co Co Si Co Co Si Co Co Si Co Co Si Co Co Si Co Co Si Co Co Si Co Co Si Co Co Si Co Co Si Co Co Si Co Co Si Co Co Si Co Co Si Co Co Si Co Co Si Co", "substrate_atoms": 48, "positions_from_the_learned_potential_A": [[-6.77, 0.78, 7.28], [-8.13, 1.56, 9.45], [-8.13, 0.0, 11.65], [-6.77, 0.79, 13.88], [-8.13, 1.57, 16.06], [-8.11, 4.67, 18.46], [-8.13, 3.13, 7.28], [-9.48, 3.91, 9.45], [-9.49, 2.35, 11.65], [-8.14, 3.14, 13.9], [-9.49, 3.95, 16.12], [-9.49, 2.32, 18.2], [-4.06, 0.78, 7.28], [-5.42, 1.56, 9.45], [-5.42, 0.0, 11.65], [-4.07, 0.79, 13.9], [-5.41, 1.59, 16.08], [-5.4, 4.62, 18.24], [-5.42, 3.13, 7.28], [-6.77, 3.91, 9.45], [-6.78, 2.35, 11.65], [-5.43, 3.14, 13.86], [-6.78, 3.93, 16.09], [-6.78, 2.31, 18.25], [-1.35, 0.78, 7.28], [-2.71, 1.56, 9.45], [-2.71, 0.0, 11.65], [-1.36, 0.79, 13.87], [-2.72, 1.59, 16.08], [-2.73, 4.62, 18.26], [-2.71, 3.13, 7.28], [-4.06, 3.91, 9.45], [-4.07, 2.35, 11.65], [-2.71, 3.14, 13.87], [-4.07, 3.91, 16.07], [-4.06, 2.26, 18.6], [-9.48, 0.78, 7.28], [-10.84, 1.56, 9.45], [0.0, 0.0, 11.65], [-9.49, 0.8, 13.86], [-0.0, 1.57, 16.06], [-0.02, 4.68, 18.49], [-10.84, 3.13, 7.28], [-1.35, 3.91, 9.45], [-1.36, 2.35, 11.65], [-10.84, 3.15, 13.9], [-1.36, 3.94, 16.09], [-1.34, 2.32, 18.23], [-0.4, 3.08, 33.04], [-0.41, 0.79, 32.88], [-2.21, 4.28, 32.08], [-2.21, 1.91, 31.74], [-0.4, 2.99, 30.83], [-0.4, 0.59, 30.55], [-2.21, 3.68, 29.7], [-2.21, 1.24, 29.4], [-0.4, 2.32, 28.58], [-0.4, 4.67, 28.16], [-2.21, 3.56, 27.38], [-2.21, 1.32, 27.08], [-0.4, 2.94, 26.17], [-0.4, 0.69, 25.86], [-2.21, 4.28, 25.08], [-2.22, 1.95, 24.67], [-0.41, 3.02, 23.84], [-0.41, 0.57, 23.56], [-2.22, 3.67, 22.65], [-2.22, 1.27, 22.46], [-0.4, 2.33, 21.57], [-0.41, 4.66, 21.17], [-2.18, 3.48, 20.32], [-2.19, 1.23, 20.23], [-4.02, 3.08, 33.04], [-4.02, 0.79, 32.88], [-5.83, 4.28, 32.08], [-5.83, 1.91, 31.74], [-4.02, 2.99, 30.83], [-4.02, 0.59, 30.55], [-5.83, 3.68, 29.7], [-5.82, 1.24, 29.4], [-4.02, 2.32, 28.58], [-4.02, 4.67, 28.16], [-5.82, 3.56, 27.38], [-5.82, 1.32, 27.08], [-4.02, 2.94, 26.17], [-4.02, 0.69, 25.86], [-5.82, 4.28, 25.08], [-5.82, 1.95, 24.67], [-4.02, 3.02, 23.83], [-4.02, 0.57, 23.54], [-5.82, 3.67, 22.64], [-5.82, 1.27, 22.46], [-4.02, 2.33, 21.47], [-4.01, 4.67, 21.12], [-5.85, 3.48, 20.32], [-5.84, 1.23, 20.24], [-7.63, 3.08, 33.04], [-7.63, 0.79, 32.88], [-9.44, 4.28, 32.08], [-9.44, 1.91, 31.74], [-7.63, 2.99, 30.83], [-7.63, 0.59, 30.55], [-9.44, 3.68, 29.7], [-9.44, 1.24, 29.4], [-7.63, 2.32, 28.58], [-7.63, 4.67, 28.16], [-9.44, 3.56, 27.38], [-9.44, 1.32, 27.08], [-7.63, 2.94, 26.17], [-7.63, 0.69, 25.86], [-9.44, 4.29, 25.08], [-9.44, 1.95, 24.68], [-7.63, 3.02, 23.83], [-7.62, 0.57, 23.56], [-9.44, 3.69, 22.66], [-9.44, 1.29, 22.5], [-7.64, 2.33, 21.55], [-7.64, 4.66, 21.15], [-9.45, 3.46, 20.33], [-9.45, 1.14, 20.28]], "relaxed_positions_A": [[-6.77, 0.78, 7.28], [-8.13, 1.56, 9.45], [-8.13, 0.0, 11.65], [-6.77, 0.79, 13.86], [-8.12, 1.56, 16.06], [-8.11, 4.69, 18.46], [-8.13, 3.13, 7.28], [-9.48, 3.91, 9.45], [-9.49, 2.35, 11.65], [-8.14, 3.14, 13.88], [-9.48, 3.95, 16.1], [-9.48, 2.33, 18.2], [-4.06, 0.78, 7.28], [-5.42, 1.56, 9.45], [-5.42, 0.0, 11.65], [-4.06, 0.78, 13.88], [-5.41, 1.58, 16.06], [-5.39, 4.64, 18.23], [-5.42, 3.13, 7.28], [-6.77, 3.91, 9.45], [-6.78, 2.35, 11.65], [-5.42, 3.14, 13.85], [-6.77, 3.92, 16.08], [-6.77, 2.31, 18.22], [-1.35, 0.78, 7.28], [-2.71, 1.56, 9.45], [-2.71, 0.0, 11.65], [-1.35, 0.79, 13.86], [-2.71, 1.58, 16.05], [-2.73, 4.65, 18.23], [-2.71, 3.13, 7.28], [-4.06, 3.91, 9.45], [-4.07, 2.35, 11.65], [-2.7, 3.14, 13.85], [-4.06, 3.89, 16.07], [-4.06, 2.27, 18.54], [-9.48, 0.78, 7.28], [-10.84, 1.56, 9.45], [0.0, 0.0, 11.65], [-9.48, 0.8, 13.85], [0.0, 1.56, 16.06], [-0.01, 4.69, 18.48], [-10.84, 3.13, 7.28], [-1.35, 3.91, 9.45], [-1.36, 2.35, 11.65], [-10.83, 3.14, 13.88], [-1.36, 3.93, 16.08], [-1.35, 2.31, 18.21], [-0.41, 3.07, 33.09], [-0.42, 0.78, 32.93], [-2.22, 4.26, 32.13], [-2.22, 1.89, 31.79], [-0.42, 2.98, 30.87], [-0.42, 0.58, 30.6], [-2.22, 3.66, 29.75], [-2.22, 1.22, 29.45], [-0.41, 2.3, 28.62], [-0.41, 4.65, 28.21], [-2.22, 3.55, 27.43], [-2.22, 1.3, 27.12], [-0.41, 2.93, 26.22], [-0.41, 0.68, 25.91], [-2.22, 4.25, 25.11], [-2.23, 1.92, 24.7], [-0.42, 3.01, 23.87], [-0.42, 0.56, 23.6], [-2.23, 3.67, 22.66], [-2.23, 1.26, 22.46], [-0.41, 2.34, 21.56], [-0.42, 4.67, 21.17], [-2.19, 3.49, 20.3], [-2.23, 1.24, 20.23], [-4.03, 3.07, 33.09], [-4.03, 0.78, 32.93], [-5.84, 4.26, 32.13], [-5.84, 1.89, 31.79], [-4.03, 2.98, 30.87], [-4.03, 0.58, 30.6], [-5.84, 3.66, 29.75], [-5.83, 1.22, 29.45], [-4.03, 2.3, 28.62], [-4.03, 4.65, 28.21], [-5.83, 3.55, 27.43], [-5.83, 1.3, 27.12], [-4.03, 2.93, 26.22], [-4.03, 0.68, 25.91], [-5.84, 4.25, 25.11], [-5.83, 1.92, 24.7], [-4.03, 3.0, 23.86], [-4.03, 0.56, 23.59], [-5.83, 3.67, 22.66], [-5.83, 1.26, 22.46], [-4.03, 2.36, 21.48], [-4.02, 4.68, 21.17], [-5.86, 3.49, 20.3], [-5.83, 1.24, 20.23], [-7.64, 3.07, 33.09], [-7.64, 0.78, 32.93], [-9.45, 4.26, 32.13], [-9.45, 1.89, 31.79], [-7.64, 2.98, 30.87], [-7.64, 0.58, 30.6], [-9.45, 3.66, 29.75], [-9.45, 1.22, 29.45], [-7.64, 2.3, 28.62], [-7.64, 4.65, 28.21], [-9.45, 3.55, 27.43], [-9.45, 1.3, 27.12], [-7.64, 2.93, 26.22], [-7.64, 0.68, 25.91], [-9.45, 4.26, 25.11], [-9.45, 1.92, 24.71], [-7.64, 3.01, 23.87], [-7.63, 0.56, 23.59], [-9.45, 3.68, 22.67], [-9.45, 1.28, 22.5], [-7.65, 2.34, 21.55], [-7.64, 4.67, 21.16], [-9.45, 3.5, 20.31], [-9.46, 1.18, 20.27]], "largest_force_eV_per_A": 0.033}, "notes_on_the_results": {"warnings": ["Co₂Si relaxed to a volume 6% under that of the measured structure from which it started."]}, "run_times": ["structure search with the learned potential PET-MAD and D3 (120 atoms): 110 s on 16 vCPUs (Intel Xeon).", "r²SCAN+rVV10 relaxation of a slab in our DFT code, 3 runs (48 to 120 atoms): 59 to 718 s each on 16 vCPUs (Intel Xeon).", "r²SCAN+rVV10 single point of a slab in our DFT code (120 atoms): 251 s on 60 vCPUs (AMD EPYC).", "r²SCAN+rVV10 single point of a slab in our DFT code, 2 runs (48 to 72 atoms): 122 to 157 s each on 16 vCPUs (Intel Xeon)."]}